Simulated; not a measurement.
{"formula": "Y7C2Sb3", "space_group": "Cmmm", "property": "electric field gradients and quadrupole couplings", "method": {"name": "r²SCAN", "program": "dft", "known_error": "In our tests on 74 crystals, none a known magnet or with a U, 83 quadrupole couplings lay typically 10% from the measured ones, but small ones can be far off, and in four salts with nearly degenerate d orbitals Fe's Mössbauer splittings were mostly 1.6 to 3 times too large."}, "notes": ["The gradients are for atoms at rest. Vzz is the tensor's principal value of largest size. A coupling is the size of eQVzz/h, for the isotope's tabulated quadrupole moment Q (Stone, IAEA, INDC(NDS)-0833, 2021). A site's number counts its element's sites in the structure's order.", "Spin–orbit coupling is left out, which can move the gradients at and beside Sb. In our tests it moved some heavy elements' by next to nothing, and Bi's in Bi₂Se₃ by over half.", "The gradients are those of the magnetic state, whose order, uneven filling of the orbitals or slight distortion can give a site a gradient or an asymmetry that the structure's symmetry forbids. Where it makes a site's atoms differ, the largest is given. An NQR line leaves out the hyperfine field of that order, which would split it.", "The remaining notes are on the crystal's structure and ground state.", "r²SCAN can give a metal moments that are too large, or that the real one lacks, and can choose the wrong order."], "caution": "Some of these results are doubtful; see the notes after them.", "structure": {"cell": {"a": 4.872, "b": 24.842, "c": 4.788}, "sites": [["Y", "2a", 0, 0, 0], ["Y", "4i", 0, 0.1995, 0], ["Y", "4i", 0, 0.4013, 0], ["Y", "4j", 0, 0.0975, 0.5], ["C", "4i", 0, 0.0987, 0], ["Sb", "2c", 0.5, 0, 0.5], ["Sb", "4j", 0, 0.3135, 0.5]], "relaxed_in": "r²SCAN", "starting_structure": "a calculated one from the Alexandria database"}, "values": {"sites": {"Y1": {"Vzz_1e21_V_per_m2": -24.8, "asymmetry": 0.03}, "Y2": {"Vzz_1e21_V_per_m2": -9.74, "asymmetry": 0.24}, "Y3": {"Vzz_1e21_V_per_m2": -24.3, "asymmetry": 0.01}, "Y4": {"Vzz_1e21_V_per_m2": -27.4, "asymmetry": 0.02}, "C": {"Vzz_1e21_V_per_m2": -0.48, "asymmetry": 0.95}, "Sb1": {"Vzz_1e21_V_per_m2": -2.93, "asymmetry": 0.24, "Vzz_axis": "along b", "isotope": "121Sb", "quadrupole_coupling_size_MHz": 38.5, "highest_NQR_line_MHz": 11.4}, "Sb2": {"Vzz_1e21_V_per_m2": 2.99, "asymmetry": 0.32, "Vzz_axis": "along c", "isotope": "121Sb", "quadrupole_coupling_size_MHz": 39.2, "highest_NQR_line_MHz": 11.5}}}, "ground_state": {"method": "r²SCAN", "program": "dft", "energy_above_hull_meV_per_atom": 94, "magnetic_order": "antiferromagnetic", "kind_of_order_is_decided_in_this_method": false}, "notes_on_the_results": {"notes": ["By Löwdin's projections, Sb1's p orbital along the axis of Vzz holds 1.30 electrons, and the two across it 1.28 each on average; Sb2's p orbital along the axis of Vzz holds 1.28 electrons, and the two across it 1.29 each on average. These counts move charge from anions to cations, so they compare only between sites with like neighbours, and to about 0.03 electron. In our tests an imbalance of under 0.2 electron followed the gradient poorly.", "At Y1, Y2, Y3, Y4 and C, a coarser mesh of k-points may change the gradient by up to a quarter, or by 0.04 × 10²¹ V/m² where it is small.", "Where the asymmetry is near 1, Vzz's sign and axis say little.", "The remaining notes are on the crystal's structure and ground state.", "The magnetic order is undecided, since the lowest states are too close to rank with confidence."]}, "run_times": {"this_property": ["r²SCAN single point with electric field gradients, 2 runs (24 atoms, spin-polarised): 58 s (180 k-points) and 1.8 min (352 k-points) on 16 vCPUs (AMD EPYC).", "r²SCAN single point (24 atoms, 140 k-points, spin-polarised): 1.7 min on 16 vCPUs (AMD EPYC).", "Together these used 71 vCPU-minutes."]}}